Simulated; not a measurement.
{"compound": "Ga(C11H13N2O)(Me)2", "formula": "C13H19GaN2O", "g_per_mol": 289.0, "ligands_with_charges_guessed_from_their_bond_lengths": {"C11H13N2O": "CC([O-])=CC(C)=NCc1ccccn1, bound by 2 N and 1 O in the start", "Me": "[CH3-], bound by 1 C in the start"}, "crystal": "This packing is hypothetical. The start is the measured structure of Al(C11H13N2O)(Me)2 (at 150 K, Tseng et al., 2015, doi:10.1039/c5dt01563d; COD 7035366), with its Al replaced by Ga. A real crystal of the compound, if there is one, may pack or join in another way, which would probably make it less volatile. As it's used here, it's in Pnma and is made of molecules, with 4 C13H19GaN2O in a primitive cell.", "method": "Plane-wave PAW DFT in VASP 6.6.1, at 520 eV, without spin–orbit coupling. rev-vdW-DF2 relaxed the crystal, with its cell and in its starting symmetry unless a mode at Γ proved clearly unstable, and the free molecule. r²SCAN-D4, r²SCAN+rVV10 and, in all but the dearest crystals, PBE0-D4 are single points on those structures. The compound is taken to stay this crystal and to evaporate whole: melting, other crystal forms, the loss of a ligand and decomposition weren't calculated, so a value doesn't show that it can be sublimed. Each molecule is in a cube that keeps it over 9 Å from its images, with a dipole correction. The crystal's k-mesh is 2×2×1 for its energies, in a primitive cell of 7.3×7.8×23.7 Å, and repeats over at least 10.5 Å for its relaxation. PBE0's exact exchange is cut off at 7 Å in both phases. No larger or smaller molecule was tried in the vapour. Its vibrations weren't calculated, so it has no vapour pressure, and the crystal's stability is untested.", "known_errors": ["In a check against measurements, rev-vdW-DF2 met our marks for enthalpies and temperatures, but missed our mark for changes between like compounds. They're mostly halides, carbonyls, cyclopentadienyls and β-diketonates, with no amide or alkoxide. Some vibrations, single points and gases' shapes were redone after its first scores.", "On 69 measured crystals the enthalpy's mean error was 13% in rev-vdW-DF2, 13% in r²SCAN-D4, 19% in r²SCAN+rVV10 and 11% in PBE0-D4, with biases of +8%, +3%, +17% and +3%. Part of that is the measurements', as two of one compound differ by 13% on average, in the 39 that have several. In rev-vdW-DF2 the change between 92 like pairs was off by 14 kJ/mol (81% of its mean size), with the right sign in 40 of the 53 changes of 10 kJ/mol or more.", "On 29, the kelvins at which a measured pressure is reached were off by 8%, 12%, 8% and 12%, in that order of methods, and the pressures by a mean 1.0, 1.6, 1.0 and 1.7 powers of ten. For the 16 metal-organics, hypothetical packings included, log10 of the calculated pressure over the measured one averaged +1.2, +1.9, +0.1 and +2.4, and 9 M(acac)3's entropies of sublimation were 12 to 20% too high, which r²SCAN+rVV10's high enthalpies offset.", "Hypothetical packings were off by 24% in 25 enthalpies and 15% in 6 temperatures, in rev-vdW-DF2. The worst temperature, ZrBr4's, was off by -44%.", "A second DFT program, our DFT code, repeated 44 early crystals' static energies on the same structures. It differed by a mean 1.5% in r²SCAN+rVV10, but was always lower in rev-vdW-DF2: by 4 to 7% for compounds with carbon, and by up to 18% for halides.", "In small crystals, 680 eV (six tested) or finer grids (five) moved the static energies by 0.6% at most. Another 3 Å on the least vacuum and the mesh's least repeat (eleven) moved them by up to 0.3%, or 2% in SbI3. A larger cell for the vibrations moved six crystals' entropies by up to 1.6%, and their lowest optical modes by up to 7%, but in 39 whose first cell had forces of over 0.04 eV/Å it moved the entropy by up to 6%, and in 17 of those a low mode by 10 to 58%. ", "For a random 30 early molecules of over 35 atoms, a longer search of the gas's shapes, from another seed, gained at most 0.6 kJ/mol (0.3% of the static energy). "], "spin": {"net_unpaired_electrons": "0", "about": "No other spin of the crystal's own molecule was calculated."}, "sublimation": [{"change": "Ga(C11H13N2O)(Me)2, crystal → Ga(C11H13N2O)(Me)2, gas", "static_energy_kJ_per_mol": {"rev-vdW-DF2": 111.1, "r²SCAN-D4": 106.9, "r²SCAN+rVV10": 115.4, "PBE0-D4": 106.6, "range": "8.8 kJ/mol, 8% of their mean size"}, "enthalpy_at_298_K_kJ_per_mol_guessed_as_2RT_less": {"rev-vdW-DF2": 106.2, "r²SCAN-D4": 102.0, "r²SCAN+rVV10": 110.4, "PBE0-D4": 101.6, "range": "8.8 kJ/mol, 8% of their mean size"}}], "parts_of_the_first_static_energy_kJ_per_mol": {"parting_the_rigid_molecules_in_rev-vdW-DF2": 128.3, "their_relaxing_in_the_gas_in_rev-vdW-DF2": -17.2, "the_D4_term_of_r²SCAN-D4": 69.8, "the_D4_term_of_PBE0-D4": 115.0}, "in_rev-vdW-DF2": {"mean_bonds_Å": {"relaxed_crystal": {"Ga–O": 2.094, "Ga–N": 2.162, "Ga–C": 1.985}, "gas": {"Ga–O": 2.061, "Ga–N": 2.221, "Ga–C": 1.978}}, "crystal": {"density_g_per_cm3": 1.426, "short_contacts_between_molecules_Å": {"C···H": 2.41, "H···H": 2.15, "O···H": 2.56}, "space_group": "Pnma", "hall_symbol": "-P 2ac 2n", "cell_Å_and_degrees": [23.725, 7.298, 7.774, 90.0, 90.0, 90.0], "fractional_sites": "Ga 0.3761 0.2500 0.1338; O 0.2964 0.2500 0.0180; N 0.4507 0.2500 0.3143; N 0.3393 0.2500 0.3745; C 0.5357 0.2500 0.5591; C 0.5489 0.2500 0.3835; C 0.2418 0.2500 0.2742; C 0.4794 0.2500 0.6090; C 0.5050 0.2500 0.2655; C 0.2487 0.2500 0.0961; C 0.2837 0.2500 0.4029; C 0.4377 0.2500 0.4814; C 0.1961 0.2500 0.9854; C 0.2595 0.2500 0.5828; C 0.3760 0.2500 0.5259; C 0.3962 0.0066 0.0380; H 0.5691 0.2500 0.6561; H 0.5923 0.2500 0.3377; H 0.1984 0.2500 0.3218; H 0.4674 0.2500 0.7450; H 0.5132 0.2500 0.1270; H 0.2072 0.2500 0.8490; H 0.1702 0.3720 0.0125; H 0.2898 0.2500 0.6891; H 0.2322 0.1286 0.5970; H 0.3679 0.1295 0.6094; H 0.4421 0.9829 0.0354; H 0.3795 0.9923 0.9062; H 0.3770 0.8971 0.1159"}, "gas": {"Ga(C11H13N2O)(Me)2": {"search": "The learned potential OrbMol-v2 relaxed 16 shaken starts, with any groups turned, and no other isomer tried. DFT relaxed the shape that it has in the crystal's start, and the potential's lowest. They ended within 0.3 kJ/mol.", "ligand_atoms_at_bonding_distance": "Ga has 2 C and 2 N and 1 O", "dipole_D": 5.92, "structure_Å": "Ga -0.299 0.850 -0.581; O -1.937 1.765 0.272; N 1.441 -0.733 -1.014; N -0.446 -0.587 0.875; C 2.962 -2.973 -1.624; C 3.237 -1.746 -2.233; C -1.548 0.879 2.447; C 1.916 -3.056 -0.710; C 2.446 -0.652 -1.898; C -2.096 1.804 1.544; C -0.888 -0.323 2.102; C 1.173 -1.904 -0.428; C -2.981 2.912 2.062; C -0.736 -1.340 3.214; C 0.011 -1.922 0.539; C -1.143 0.312 -2.286; C 0.999 2.271 -0.122; H 3.562 -3.854 -1.858; H 4.049 -1.639 -2.953; H -1.783 1.021 3.501; H 1.676 -3.999 -0.214; H 2.613 0.332 -2.345; H -2.546 3.884 1.778; H -3.113 2.878 3.151; H -3.965 2.847 1.573; H 0.309 -1.669 3.326; H -1.347 -2.237 3.022; H -1.064 -0.910 4.167; H -0.817 -2.493 0.064; H 0.312 -2.509 1.421; H -0.452 0.423 -3.135; H -2.031 0.933 -2.473; H -1.466 -0.741 -2.251; H 0.539 3.263 -0.240; H 1.312 2.164 0.929; H 1.904 2.232 -0.748"}}}, "run_times": ["r²SCAN single point on a molecule, to choose its spin, in VASP (36 atoms): 147 s on 16 vCPUs (Intel Xeon).", "rev-vdW-DF2 relaxation of a crystal and its cell in VASP (144 atoms): 880 s on 16 vCPUs (AMD EPYC).", "single points on a crystal, up to r²SCAN+rVV10, in VASP (144 atoms): 631 s on 16 vCPUs (AMD EPYC).", "single points on a crystal, up to PBE0, in VASP (144 atoms): 2,103 s on 16 vCPUs (AMD EPYC).", "rev-vdW-DF2 single point on a molecule in its crystal's shape, in VASP (36 atoms): 113 s on 16 vCPUs (AMD EPYC).", "a search of a molecule's shapes, with the learned potential OrbMol-v2 (36 atoms): 50 s on 8 vCPUs (Intel Xeon).", "rev-vdW-DF2 relaxation of a molecule in VASP, 2 runs (36 atoms): 656 to 3,397 s each on 16 vCPUs (AMD EPYC).", "single points on a molecule, up to r²SCAN+rVV10, in VASP (36 atoms): 379 s on 16 vCPUs (AMD EPYC).", "single points on a molecule, up to PBE0, in VASP (36 atoms): 385 s on 16 vCPUs (AMD EPYC)."]}